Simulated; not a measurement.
{"material": "amorphous Hf₆₅Al₃₅ oxide", "family": "amorphous high-κ oxides", "design": {"base": "Hf", "second": "Al", "second_percent": 35, "third": null, "third_percent": 0, "fourth": null, "fourth_percent": 0, "nitrogen": 0}, "nominal_atomic_percent": {"Al": 12.39, "Hf": 23.01, "O": 64.6}, "method": "One cell of this glass, which learned potentials quenched from the melt and DFT then relaxed. One cell's values scatter about the glass's. Springs kept the hot anions from pairing. So fast a quench leaves more disorder than a real glass has, and the composition may really crystallise or unmix. VASP then calculated the cells in r²SCAN+rVV10 at one k-point, without spin. A cell counts as relaxed if no force is over 0.15 eV/Å. A learned potential proposes how the ions follow a strain or a field, and directions in which it slides are pinned. That can leave one cell's modulus a fifth too high. The moduli are Voigt's averages, an upper bound. Neighbours are counted within 1.32 times the cation's usual distance to its three nearest anions, and their means are over the cations. The mean bond length averages each kind of bond's median. The formation energy is from the elements' crystals and molecules, whose runs had their own cutoff and k-meshes, with no correction. The electrons' responses are plain r²SCAN's. The spectrum is of independent electrons on a finer mesh, with the empty bands raised by HSE06's shift. Tauc's line is fitted where α is 30,000 to 200,000 per cm, and no gap is given where it ends well below the cells' lowest transitions. The index is at 633 nm, from ε∞ in a finite field, with that spectrum's dispersion.", "check_against_measurements": {"summary": "Against measurements on dense films and bulk glasses of oxides and oxynitrides, this method's mean error, and its root-mean-square error in a change, were: density 1% low and 5% (45 cases); Young's modulus 18% low and 21% (29 cases); index 1% high and 3% (34 cases); dielectric constant κ 3% low and 37% (76 cases); Tauc gap 13% low and 23% (31 cases, and 1 with no value). Over amorphous materials of all sorts, they were 1% high and 2% for 50 bond lengths, and 1% high and 13% for 53 coordination numbers. No formation energy or thermal conductivity was compared.", "properties": {"density": {"bar": "met", "least_change_taken_as_resolved": "12%"}, "Young's modulus": {"bar": "missed, with an error in a change of 21% (23% among films), against a bar of 11% and 64% for predicting no change", "least_change_taken_as_resolved": "26%"}, "refractive index": {"bar": "missed, with an error in a change of 4.1% among films, against a bar of 3.5% and 19% for predicting no change", "least_change_taken_as_resolved": "7%"}, "dielectric constant κ": {"bar": "missed, with an error in a change of 37% (45% among films), against a bar of 15% and 90% for predicting no change", "least_change_taken_as_resolved": "57%"}, "Tauc gap": {"bar": "missed, with an error in a change of 23%, against a bar of 9% and 39% for predicting no change", "least_change_taken_as_resolved": "26%"}, "mean bond length": {"bar": "missed, with an error in a change of 2.7% among films, against a bar of 2% and 22% for predicting no change", "least_change_taken_as_resolved": "4%"}, "mean coordination number": {"bar": "missed, with an error in a change of 13% (15% among films), against a bar of 10% and 69% for predicting no change", "least_change_taken_as_resolved": "17%"}}}, "atoms_in_the_cell": {"Al": 12, "Hf": 23, "O": 64}, "density_g_per_cm3": 7.816, "youngs_modulus_gpa": 169.87, "mean_coordination": 5.829, "mean_bond_length_angstrom": 2.02, "formation_energy_ev_per_atom": -3.573, "bulk_modulus_gpa": 121.495, "shear_modulus_gpa": 67.038, "failures": [], "structure_from_the_learned_potential": {"cubic_cell_side_angstrom": 10.522, "positions_angstrom": {"Al": [[4.835, 6.893, 5.066], [1.658, 7.537, 4.198], [9.7, 4.501, 8.03], [8.246, 1.443, 8.39], [2.476, 2.245, 1.296], [6.384, 5.778, 2.303], [5.612, 8.925, 2.511], [2.776, 2.143, 5.681], [9.952, 2.624, 10.312], [5.332, 2.762, 0.575], [0.254, 0.183, 8.881], [7.594, 1.406, 5.476]], "Hf": [[3.011, 9.297, 6.656], [2.232, 9.638, 2.252], [7.885, 0.237, 1.158], [5.283, 1.864, 8.118], [8.931, 7.222, 7.328], [0.115, 10.35, 5.898], [7.823, 8.894, 4.657], [2.02, 3.339, 8.698], [0.229, 1.938, 3.363], [9.277, 5.368, 4.314], [7.44, 4.628, 10.01], [4.198, 10.028, 10.12], [7.75, 3.084, 2.541], [0.954, 4.912, 0.914], [6.268, 9.263, 7.543], [9.584, 7.346, 1.771], [3.525, 6.712, 1.64], [1.331, 7.57, 9.445], [4.528, 6.504, 8.029], [1.713, 5.498, 6.35], [3.611, 3.937, 3.525], [5.127, 0.77, 4.224], [6.845, 7.797, 10.362]], "O": [[0.431, 6.801, 7.767], [4.802, 5.652, 3.366], [9.559, 8.599, 5.915], [8.404, 8.785, 0.907], [8.968, 1.39, 2.335], [8.601, 5.736, 8.792], [6.431, 10.46, 5.687], [3.082, 8.559, 0.595], [4.771, 8.253, 6.512], [5.91, 9.617, 0.704], [7.456, 4.961, 3.444], [7.728, 6.271, 0.974], [2.441, 6.175, 0.041], [6.76, 0.433, 8.671], [6.777, 2.06, 4.075], [5.25, 5.779, 6.389], [2.146, 2.475, 3.098], [8.644, 7.359, 3.632], [7.154, 2.16, 6.983], [5.984, 3.301, 9.394], [4.556, 1.491, 10.014], [0.275, 4.246, 9.622], [5.883, 8.001, 4.066], [2.991, 6.848, 5.391], [0.665, 3.958, 7.201], [0.499, 9.28, 9.85], [2.468, 3.997, 5.246], [1.053, 1.585, 5.338], [9.044, 5.381, 6.36], [5.266, 8.38, 9.13], [3.369, 2.406, 7.421], [0.779, 8.053, 2.59], [4.268, 10.128, 2.831], [4.37, 2.533, 4.78], [0.724, 0.078, 3.028], [9.512, 0.465, 7.594], [7.242, 7.893, 6.315], [9.363, 3.35, 4.011], [1.407, 10.221, 7.523], [1.605, 9.057, 5.165], [5.945, 6.044, 9.465], [9.027, 0.994, 10.099], [2.906, 7.921, 8.223], [0.576, 6.261, 4.815], [3.587, 0.392, 5.511], [5.517, 7.289, 1.56], [10.513, 6.625, 0.166], [2.957, 5.18, 8.004], [2.402, 5.193, 2.404], [2.635, 3.536, 0.045], [10.15, 5.447, 2.407], [4.348, 10.424, 8.033], [8.767, 3.134, 8.761], [7.847, 8.385, 8.685], [2.627, 0.517, 0.822], [6.156, 4.288, 1.285], [6.995, 9.971, 3.022], [0.566, 2.743, 1.304], [3.119, 7.908, 3.139], [8.922, 0.404, 4.917], [6.626, 1.774, 1.292], [8.683, 3.603, 0.756], [0.825, 1.789, 9.287], [4.178, 2.734, 1.922]]}}, "structure_relaxed_by_dft": {"cubic_cell_side_angstrom": 10.502, "positions_angstrom": {"Al": [[4.835, 6.896, 5.074], [1.658, 7.519, 4.186], [9.677, 4.501, 8.011], [8.228, 1.441, 8.37], [2.47, 2.234, 1.305], [6.367, 5.771, 2.283], [5.594, 8.912, 2.504], [2.772, 2.137, 5.67], [9.944, 2.62, 10.289], [5.302, 2.754, 0.561], [0.244, 0.179, 8.892], [7.587, 1.423, 5.45]], "Hf": [[3.002, 9.274, 6.645], [2.222, 9.612, 2.238], [7.863, 0.242, 1.148], [5.268, 1.859, 8.085], [8.917, 7.215, 7.317], [0.117, 10.328, 5.899], [7.811, 8.884, 4.643], [2.025, 3.347, 8.685], [0.211, 1.923, 3.365], [9.245, 5.363, 4.3], [7.423, 4.609, 9.98], [4.181, 9.996, 10.089], [7.727, 3.088, 2.521], [0.941, 4.893, 0.926], [6.268, 9.254, 7.526], [9.562, 7.332, 1.759], [3.523, 6.681, 1.65], [1.352, 7.56, 9.461], [4.53, 6.495, 8.016], [1.69, 5.501, 6.346], [3.583, 3.928, 3.533], [5.118, 0.775, 4.206], [6.84, 7.787, 10.34]], "O": [[0.443, 6.807, 7.762], [4.785, 5.635, 3.325], [9.541, 8.582, 5.882], [8.387, 8.773, 0.902], [8.947, 1.389, 2.321], [8.584, 5.738, 8.782], [6.434, 10.443, 5.674], [3.066, 8.519, 0.582], [4.769, 8.229, 6.507], [5.891, 9.601, 0.7], [7.43, 4.96, 3.428], [7.711, 6.255, 0.971], [2.438, 6.14, 0.049], [6.75, 0.432, 8.665], [6.762, 2.058, 4.048], [5.265, 5.762, 6.377], [2.137, 2.469, 3.102], [8.616, 7.346, 3.614], [7.133, 2.149, 6.967], [5.957, 3.292, 9.365], [4.55, 1.473, 9.984], [0.277, 4.239, 9.599], [5.867, 7.993, 4.062], [2.99, 6.837, 5.388], [0.661, 3.952, 7.189], [0.511, 9.269, 9.882], [2.453, 3.986, 5.251], [1.056, 1.574, 5.33], [9.038, 5.369, 6.358], [5.263, 8.365, 9.11], [3.35, 2.393, 7.408], [0.785, 8.02, 2.577], [4.251, 10.107, 2.82], [4.37, 2.533, 4.785], [0.713, 0.067, 3.018], [9.493, 0.452, 7.587], [7.236, 7.88, 6.301], [9.337, 3.347, 4.006], [1.398, 10.178, 7.532], [1.602, 9.037, 5.156], [5.936, 6.032, 9.451], [9.027, 0.989, 10.071], [2.916, 7.914, 8.226], [0.568, 6.254, 4.802], [3.586, 0.386, 5.494], [5.513, 7.289, 1.557], [10.493, 6.603, 0.164], [2.948, 5.18, 7.994], [2.37, 5.189, 2.426], [2.641, 3.527, 0.062], [10.114, 5.434, 2.41], [4.349, 10.404, 8.002], [8.741, 3.134, 8.741], [7.843, 8.378, 8.667], [2.624, 0.511, 0.815], [6.147, 4.278, 1.267], [6.981, 9.958, 3.011], [0.564, 2.727, 1.307], [3.119, 7.894, 3.134], [8.925, 0.432, 4.897], [6.617, 1.78, 1.257], [8.688, 3.606, 0.751], [0.832, 1.789, 9.269], [4.178, 2.717, 1.935]]}}, "run_times": ["melt and quench on the learned potential PET-MAD-S 1.6 (with VASP's single points, to correct its pressure), 6 runs (96 to 99 atoms): 6,491 to 7,224 s each on 4 vCPUs (AMD EPYC).", "r²SCAN+rVV10 relaxation in VASP, 6 runs (96 to 99 atoms): 255 to 1,175 s each on 16 vCPUs (AMD EPYC, Intel Xeon).", "r²SCAN response to a field in VASP, 4 runs (96 to 99 atoms): 770 to 1,406 s each on 16 vCPUs (AMD EPYC, Intel Xeon).", "r²SCAN+rVV10 force constants in VASP, 4 runs (96 to 99 atoms): 452 to 2,033 s each on 16 vCPUs (AMD EPYC, Intel Xeon).", "r²SCAN+rVV10 elastic constants in VASP, 6 runs (96 to 99 atoms): 644 to 1,374 s each on 16 vCPUs (AMD EPYC, Intel Xeon).", "HSE06 levels in VASP, 4 runs (96 to 99 atoms): 115 to 217 s each on 16 vCPUs (AMD EPYC, Intel Xeon).", "r²SCAN optical spectrum in VASP, 4 runs (96 to 99 atoms): 685 to 769 s each on 16 vCPUs (AMD EPYC, Intel Xeon)."]}